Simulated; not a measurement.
{"formula": "CeHf7O16", "space_group": "P1", "property": "piezoelectric response", "method": {"name": "r²SCAN, from the Berry phases and stresses of strained cells, the Born charges and the vibrations at Γ, at 0 K", "program": "dft", "known_error": "In our tests of r²SCAN on three crystals like wurtzite, d₃₃ was 2 to 20% from the measured one, and a soft crystal's coefficients, or those whose electrons' and atoms' parts largely cancel, can be much further off."}, "notes": ["The coefficients are the independent ones of one domain, in Voigt's notation, with x along a and y in the plane of a and b. e is for a held strain, and d for a free crystal.", "The values leave out spin–orbit coupling.", "The remaining notes are on the crystal's structure and ground state.", "The gap in r²SCAN is typically 20 to 30% too narrow, by our tests.", "With spin–orbit coupling a gap in r²SCAN is usually too narrow, so it needn't be nearer the real one than the gap without."], "caution": "The crystal's structure or ground state is in some doubt; see the notes after the results.", "values": {"largest_longitudinal_e_C_per_m2": 1.77, "largest_longitudinal_d_pC_per_N": 4.8, "largest_shear_d_pC_per_N": 7.6, "size_of_hydrostatic_d_pC_per_N": 7.8, "largest_longitudinal_g_mV_m_per_N": 21.4, "largest_thickness_coupling_k2_percent": 4.1, "largest_shear_thickness_coupling_k2_percent": 2.1, "largest_clamped_film_e31f_C_per_m2": 1.58, "largest_harvesting_figure_GPa": 11.1, "e_C_per_m2": {"e11": -0.14, "e12": -1.56, "e13": -0.92, "e14": 0.03, "e15": 0.28, "e16": -0.07, "e21": -1.34, "e22": -1.04, "e23": -1.67, "e24": 0.14, "e25": 0.1, "e26": 0.12, "e31": 0.3, "e32": -0.02, "e33": 0.35, "e34": -0.18, "e35": -0.09, "e36": 0.09}, "d_pC_per_N": {"d11": 2.8, "d12": -5.5, "d13": -1.6, "d14": 1.0, "d15": 3.7, "d16": -1.0, "d21": -2.2, "d22": -0.5, "d23": -3.8, "d24": 1.6, "d25": 1.4, "d26": 0.6, "d31": 0.9, "d32": -0.8, "d33": 1.0, "d34": -2.0, "d35": -1.2, "d36": 0.8}}, "structure": {"cell": {"a": 7.175, "b": 7.263, "c": 7.323, "alpha": 60.39, "beta": 60.82, "gamma": 89.68}, "sites": [["Ce", "1a", 0.0023, 0.0022, -0.0019], ["Hf", "1a", 0.0262, 0.5426, 0.9484], ["Hf", "1a", 0.0468, 0.026, 0.4463], ["Hf", "1a", 0.4942, 0.0048, 0.5104], ["Hf", "1a", 0.5095, 0.4938, 0.0093], ["Hf", "1a", 0.522, 0.0413, 0.9453], ["Hf", "1a", 0.5367, 0.5188, 0.4494], ["Hf", "1a", 0.9918, 0.5157, 0.5098], ["O", "1a", 0.0025, 0.3403, 0.8346], ["O", "1a", 0.1247, 0.8931, 0.7357], ["O", "1a", 0.1734, 0.8742, 0.2228], ["O", "1a", 0.1776, 0.3576, 0.1166], ["O", "1a", 0.3072, 0.4824, 0.3537], ["O", "1a", 0.3712, 0.6757, 0.6178], ["O", "1a", 0.4018, 0.1703, 0.697], ["O", "1a", 0.4065, 0.116, 0.2439], ["O", "1a", 0.4896, 0.8112, 0.8515], ["O", "1a", 0.6162, 0.3974, 0.7494], ["O", "1a", 0.6561, 0.8439, 0.1289], ["O", "1a", 0.6726, 0.3887, 0.2016], ["O", "1a", 0.8153, 0.0088, 0.3499], ["O", "1a", 0.8731, 0.1701, 0.6353], ["O", "1a", 0.8761, 0.6771, 0.7083], ["O", "1a", 0.8963, 0.6036, 0.2544]], "relaxed_in": "r²SCAN", "starting_structure": "an ordered model of a disordered alloy, made by putting other elements into a structure from the Materials Project or the Crystallography Open Database and relaxing it with the learned potential PET-OMat"}, "ground_state": {"method": "r²SCAN", "program": "dft", "energy_above_hull_meV_per_atom": 44, "magnetic_order": "none"}, "notes_on_the_results": {"notes": ["Elastic constants, with the atoms free and no field: C₁₁ = 363, C₁₂ = 177, C₁₃ = 123, C₂₂ = 347, C₂₃ = 131, C₃₃ = 351, C₄₄ = 102, C₅₅ = 96.8 and C₆₆ = 128 GPa, among others.", "The longitudinal e is largest in size along (x, y, z) = (−0.50, −0.68, 0.54), at +1.77 C/m². Of that, −0.13 comes from the electrons with the atoms held, and +1.90 from the atoms' shifts.", "A plate's most nearly longitudinal thickness vibration has a coupling k² of up to 4.1%, with the plate's normal along (x, y, z) = (−0.44, −0.60, 0.66). Along it, the static permittivity with the cell held is 24.6, and the stiffness against stretching is 320 GPa. A shear thickness vibration's k² is up to 2.1%, with the normal along (x, y, z) = (0.83, 0.49, −0.26). Its motion is along (x, y, z) = (0.45, −0.46, 0.77), with an e of 0.65 C/m² in size and a stiffness at zero field of 86.4 GPa. The static permittivity along that normal is 25.6.", "In a film that its substrate holds in the plane, the transverse coefficient e₃₁,f, which is the charge on its faces for a stretch in the plane, is up to 1.58 C/m² in size, with the film's normal along (x, y, z) = (0.98, 0.15, 0.09). With that normal, e₃₁,f is −1.58 C/m² for a stretch along (x, y, z) = (−0.14, 0.98, −0.10), against −1.10 for one across that. Of the −1.58, +0.09 comes from the electrons with the atoms held, and −1.67 from the atoms' shifts. The harvesting figure e₃₁,f²/ε is up to 11.1 GPa, with the normal along (x, y, z) = (0.98, 0.14, 0.13), where the film's relative permittivity is 25.3.", "In size, the largest longitudinal d is 4.8 pC/N, along (x, y, z) = (−0.47, −0.56, 0.68). The largest voltage coefficient g of a plate with electrodes on its faces, which is d over the free crystal's permittivity, both along its normal, is 21.4 mV m/N, along (x, y, z) = (−0.44, −0.51, 0.74). The largest shear coefficient of any cut is 7.6 pC/N in size, with the field along (x, y, z) = (0.89, 0.41, −0.21), and the shear in a plane that contains the field. The hydrostatic coefficient, which is the polarisation that an equal pressure on all sides gives, is 7.8 pC/N in size.", "The remaining notes are on the crystal's structure and ground state.", "The ground state's band edges weren't searched for again with spin–orbit coupling, so its gap with that may be too wide."]}, "run_times": {"this_property": ["r²SCAN DFPT Γ-point phonons, permittivity and Born charges with their ground state (24 atoms, 60 k-points, 96-point k-mesh for the field's response in a reduced basis): 1.9 h on 16 vCPUs (AMD EPYC).", "r²SCAN single point with Berry-phase polarisation, 13 runs (24 atoms, 4×4×4 k-mesh): 60 to 77 s each on 16 vCPUs (AMD EPYC), summing to 15 min.", "Together these used 34 vCPU-hours."]}}